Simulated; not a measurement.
{"formula": "NiCuAu", "space_group": "Cmcm", "property": "magnetic ground state among collinear orders", "method": {"name": "r²SCAN", "program": "dft", "known_error": "On metals of V to Ni other than oxides and halides in our tests, it told rightly whether a magnet has a net moment or is an antiferromagnet in 82 of 96, made strong magnets' net moments 14% too large on average, and gave moments to 13 of 22 that have no magnetic order. Its competing phases and elements may have used any of our builds. Put on one zero, their energies agreed within 0.13 meV per atom in nine of ten, but about one magnetic run in fifty ended in another state."}, "notes": ["The moments are spins alone, and a site's is that within a sphere whose radius is about 0.4 of its atom's shortest bond.", "The values with spin–orbit coupling rest on a further run, with no atom moved and the spins started along c. All the others leave it out.", "Moments that are too large can reverse the polarisation's sign, as they do in iron.", "In our tests r²SCAN made most magnetic metals' net moments too large, a few by over half. A weak moment can be several times too large, and even a large one may not be real."], "caution": "Some of these results are doubtful; see the notes after them.", "structure": {"cell": {"a": 3.654, "b": 11.413, "c": 3.788}, "sites": [["Ni", "4c", 0, 0.2481, 0.25], ["Cu", "4c", 0, 0.5932, 0.25], ["Au", "4c", 0, 0.9097, 0.25]], "relaxed_in": "r²SCAN", "starting_structure": "a calculated one from the Alexandria database"}, "values": {"magnetic_order": "ferromagnetic", "kind_of_order_is_decided_in_this_method": false, "net_moment_μB_per_formula_unit": 0.28, "magnetisation_T": 0.084, "site_moments_μB": {"Ni": 0.31}, "spin_polarisation_at_fermi_level_percent": -30, "with_spin_orbit": {"sizes_of_spin_moments_μB": {"Ni": 0.33}, "net_spin_moment_μB_per_formula_unit": 0.29}, "without_it_on_the_same_k_points": {"sizes_of_spin_moments_μB": {"Ni": 0.33}, "net_spin_moment_μB_per_formula_unit": 0.29}, "list_of_orders": [{"order": "parallel spins", "energy_meV_per_magnetic_atom": 0}, {"order": "spins opposed in 1/3 of the Ni–Ni pairs at 5.97 Å", "energy_meV_per_magnetic_atom": 1.4}, {"order": "no moments", "energy_meV_per_magnetic_atom": 3.8}]}, "ground_state": {"method": "r²SCAN", "program": "dft", "energy_above_hull_meV_per_atom": 87}, "notes_on_the_results": {"notes": ["By their coarse meshes of k-points, the list's energies can be several meV off.", "The polarisation is averaged over about 0.1 eV, and is negative since it favours the minority spin.", "The magnetic order is undecided, since the lowest states are too close to rank with confidence. The values are for one of them. DFT often gives a metal weak moments that the real one lacks, so this one's may not be real.", "This is the lowest state found from ten collinear starts. The list's distances and energies, per Ni, are from rougher runs with fewer k-points, on the structure relaxed from parallel spins. With the full k-points, and relaxed only where that promised a gain, the best other state lies 1.8 meV per Ni higher."]}}